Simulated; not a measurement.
{"formula": "ZrS2", "space_group": "P6_3mc", "property": "band gap", "method": {"name": "HSE06, without phonons or spin–orbit coupling, but for the values that name the coupling", "program": "dft", "known_error": "In our tests on 150 semiconductors to which it gave 1 to 4 eV, HSE06 missed the measured gap by 0.3 eV on average, and was up to about 1 eV too narrow in ionic ones."}, "notes": ["HSE06's band edges were sought on its k-mesh, at points where the ground state's bands lie at or near their edges, and where its own levels pointed to a narrower gap. So a place that symmetry doesn't fix is usually taken from those bands, and is only rough.", "Coordinates of k are in the reciprocal axes of the conventional cell."], "values": {"band_gap_eV": 1.78, "gap_type": "indirect", "valence_top_at": "near k = (0.07, 0.04, 0)", "conduction_bottom_at": "M", "least_direct_gap_eV": 2.42, "least_direct_gap_at": "Γ", "band_gap_with_spin_orbit_eV": 1.77}, "measured": ["Measured on ZrS2 (phase not stated): band gap 1.68 eV (single crystal, 298 K, indirect, E perpendicular to c, optical transmission).", "Measured on ZrS2 (1T octahedral layered, P-3m1): band gap 1.68 eV."], "structure": {"cell": {"a": 3.677, "c": 11.852}, "sites": [["Zr", "2b", "1/3", "2/3", 0], ["S", "2a", 0, 0, 0.1216], ["S", "2b", "1/3", "2/3", 0.3785]], "relaxed_in": "r²SCAN+rVV10", "starting_structure": "a calculated one from the Open Quantum Materials Database"}, "ground_state": {"method": "r²SCAN+rVV10", "program": "dft", "energy_above_hull_meV_per_atom": 0, "band_gap_eV": 1.28, "magnetic_order": "none"}, "notes_on_the_results": {"notes": ["The gap with spin–orbit coupling is HSE06's, less the 0.01 eV that the coupling takes from the gap in r²SCAN on this structure."]}, "run_times": {"this_property": ["HSE06 single point with band energies (6 atoms, 192 k-points, bands at 1 k-point): 17 s on 16 vCPUs (AMD EPYC).", "r²SCAN single point, 2 runs (6 atoms): 2 s (72 k-points) and 3 s (400 k-points) on 4 vCPUs (AMD EPYC).", "r²SCAN single point with band energies, 3 runs (6 atoms, 72 k-points): from 3 s (bands at 28 k-points) to 5 s (bands at 64 k-points) on 4 vCPUs (AMD EPYC), summing to 11 s.", "r²SCAN+SOC single point with band energies (6 atoms, 72 k-points, with a search for the band edges): 27 s on 16 vCPUs (Intel Xeon).", "Together these used 13 vCPU-minutes.", "Of these, the runs added for a study of the band edges with spin–orbit coupling used 8.3 vCPU-minutes."]}}